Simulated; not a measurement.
{"title": "Selective deposition: a molecule's loss from a full layer of PhPO₃H₂ [phenylphosphonic acid] on amorphous SiO₂ with 4.1 OH per nm², by heat", "notation": "A star marks what is bound to the surface. Where an atom or a bond is called the face's, it may be the layer's.", "scope": "Only a few sorts of loss were searched, and “the by-product” is whatever leaves the layer. The molecule's going back as it came isn't among them. A step that takes a proton of the face's was tried only for a molecule with one nearby. No other isomer of what leaves was searched.", "series": [{"series": "Selective deposition: a molecule's loss from a layer of PhPO₃H₂ [phenylphosphonic acid] on each surface, by heat", "what_changes": "the surface"}, {"series": "Selective deposition: a molecule's loss from a layer of each inhibitor on amorphous SiO₂ with 4.1 OH per nm², by heat", "what_changes": "the inhibitor"}], "method": {"slab": "The slab was cut from a glass that the learned potential PET-MAD-S 1.6 quenched from the melt, and that r²SCAN+rVV10 relaxed to zero stress. Its lower part is held, and the cut bonds there are capped with H or OH. That potential chose which silanols to condense, and annealed the top, and r²SCAN+rVV10 then chose among several forms. It carries a layer of PC₆H₆O₃ from PhPO₃H₂, held by O–Si bonds, in place of some of the face's OH (PhPO₃H₂ + OH* → PC₆H₆O₃* + H₂O), with 5 in the cell, or 3.4 per nm². Learned potentials proposed that packing, and it's full by our own criterion. For each sort of loss up to three molecules were tried, from the half that the potential finds better held (or the nearest pairs, for a disulfide), and the easiest is given. A weaker one may go sooner, and the last ones later. For this record DFT relaxed all but the 34 held atoms of the slab's 171 (Si₂₉P₅C₃₀H₃₇O₇₀), in a periodic cell of 12.05 by 12.04 Å at 91° (1.45 nm²) that is 32.5 Å high.", "dft": "Plane-wave PAW DFT in our DFT code, with a cutoff of 540 eV (around which the plane waves fade out), the Γ point alone, Gaussian smearing of 0.01 eV and a dipole correction. Each gas is one molecule in a box, at the same cutoff. Structures were converged on r²SCAN+rVV10's own forces, to 0.03 eV/Å unless a doubt says otherwise, by our optimiser, in which a learned potential only chooses the next point. Each energy is then a single point with a search for lower electronic states, magnetic ones included. The values in HSE06-D3(BJ), optB88-vdW, rev-vdW-DF2 and ωB97M-V are such single points on r²SCAN+rVV10's structures, and not those methods' own minima or saddles. VASP 6.6.1 repeated r²SCAN+rVV10's single points, with its own PAW datasets and a cutoff of 600 eV.", "search_for_reactions": "The sorts of reaction were chosen by rule, from the molecule's groups and the face's sites. Each was searched with the potential PET-MAD (PET-MAD-S 1.6, learned from r²SCAN without spin), with D3(BJ) added, from many conformers at a few sites of each kind, by climbing from half-made bonds and by driving them. DFT followed the likeliest paths of the likeliest sorts, going by their tops and by how firmly their products are held. A product is its own path's, where one was joined, and a lower one may lie at another site. A saddle has a negative curvature in DFT, and was followed down on both sides. No barrier was searched for between the layer and a path's own start. A lower path, or another reaction altogether, may exist.", "warnings": "The optimiser's points go through the program's interface for dynamics, which can warn of a trajectory's energy whenever the search jumps to an unrelated structure. A real change of electronic state at a given structure shows against its single point, and is then listed as a doubt.", "states": "All of these are r²SCAN+rVV10's, unless a key names another method. An atom's number is its place in the cell, and a bonded neighbour is any atom within about 1.3 times the sum of the covalent radii, which at a saddle can be a mere contact. Energies count from the surface before the step, with any arriving gas far away. An imaginary wavenumber is from DFT's curvature along a direction that the optimiser's model gave, so its size is a lower limit. A slab's gap and edges are those of the whole thin slab at its k-points, surface states and underside included, so they aren't the material's own. Where a molecule has no bound empty level, its LUMO is a state of its box. The dipole is the whole cell's, and is positive where its positive end is on top. Positions are those of the molecule and the atoms that hold it, with the vacuum along +z."}, "known_errors": ["This method's transition states missed our check against measurements: r²SCAN+rVV10 put 18 of 19, mostly of small molecules on silicon and metals, lower against the gas than experiments do, and was off by 0.38 eV on average (76% of their mean size, or 3.7 decades in a rate at 250 °C), and rev-vdW-DF2 by 0.30 eV (59%). A second check judged r²SCAN+rVV10's mean errors by pass marks that we fixed beforehand. Its measurements are mostly of small molecules, and its desorptions mostly of weakly bound ones, near 200 K. The 55 free-energy barriers to desorption from metals were 22% off, mostly too high, which passes, but is no better than guessing one value for all (rev-vdW-DF2 was 30% off, mostly too low, and misses). Without Au and Ag r²SCAN+rVV10's error is 32%, which would miss. The 31 on bare oxides and graphite were 18% off, which passes (rev-vdW-DF2 was 29% off, and misses). The 20 prefactors of desorption were 1.5 decades off, mostly too high, which only just passes, but is no better than guessing one value for all. The 16 free-energy barriers to a first reaction on metals were 26% off, mostly too low, which misses (rev-vdW-DF2 was 26% off, mostly too low, and misses). The 14 free-energy barriers to a layer's decomposition on metals were 51% off, mostly too high, which misses, and is no better than guessing one value for all (rev-vdW-DF2 was 50% off, and misses). The worst was four times too high, in a perfect layer that left its fragments no free site, and 3 more layers gave no value. The 10 chances that a precursor reacts at a collision were 4.2 decades off, too high in 8, which misses, and is no better than guessing one value for all (rev-vdW-DF2 was 4.0 decades off, too high in 8, and misses). About half of those references are our estimates from the dose that saturates a face, whereas the calculation is for its best site. The 12 chances that H₂ or CH₄ reacts at a collision with a metal were 1.6 decades off, too high in 12, which passes (rev-vdW-DF2 was 1.0 decades off, too high in 10, and passes). The 43 full layers' densities were 27% off, which misses. On metals the outcome was right for 42 of 43 molecules that react on heating, and 18 of 27 that leave whole, which misses. Another 5 of its slowest cases hadn't ended. No rate was checked for a precursor of Mo, Ru or Hf, on a native oxide, or for any precursor on a layer.", "Outside the rates, energies are electronic ones, extrapolated to no smearing, with no zero-point, thermal or entropy terms and no spin–orbit coupling. They hold for this slab and coverage, and the slab's size wasn't varied for this case.", "The layer is one small, perfect patch, and its neighbours' rearranging adds noise to every energy. A molecule beside a gap, a step or an earlier loss may go much sooner. One that has made further bonds to the face or to its neighbours, which this layer leaves out, may go much later.", "These are calculated steps on ideal slabs, and no forecast of whether or where a film grows, even where the methods agree. A rule that we built on such steps called 22 of 50 published cases of selective deposition rightly (44%), where always saying “no selectivity” gets 25.", "The SiO₂ slab isn't in its lowest form. The values here count from the slab as it was prepared, unless they say otherwise."], "doubts": ["This is one patch of 1.5 nm² of one glass, whose sites differ from each other and from other patches'. It has strained small rings, and hollows about 5 Å deep.", "Some of these results are doubtful; see the notes after them."], "reactions": [{"sort": "leaving with a proton of the face's", "equation": "C₆H₆O₃P* + H* → PhPO₃H₂", "reacting_bonds": {"where_the_path's_search_began": "with the proton of an OH bonded to one Si, for the third molecule that was tried", "bonds_to_form": ["H91–O143", "O90–Si79"], "bonds_to_break": ["O90–H91", "O140–Si79"]}, "outcome": "One saddle was found on the path.", "doubts": ["Some of these results are doubtful; see the notes after them."], "values": [{"quantity": "energy of the highest saddle, from the surface before it", "eV": {"r²SCAN+rVV10": 2.26, "HSE06-D3(BJ)": 2.14, "optB88-vdW": 2.02, "rev-vdW-DF2": 1.94, "ωB97M-V": 2.13, "r²SCAN+rVV10 in VASP": 2.28}, "agreement": "The slab's 5 methods with dispersion agree on the sign, and span 0.32 eV, or 14% of r²SCAN+rVV10's value."}, {"quantity": "reaction energy with all the products on the surface, from the surface before it", "eV": {"r²SCAN+rVV10": 1.91, "HSE06-D3(BJ)": 1.79, "optB88-vdW": 1.67, "rev-vdW-DF2": 1.59, "ωB97M-V": 1.79, "r²SCAN+rVV10 in VASP": 1.93}, "agreement": "The slab's 5 methods with dispersion agree on the sign, and span 0.32 eV, or 17% of r²SCAN+rVV10's value."}, {"quantity": "reaction energy with the by-product in the gas, from the surface before it"}, {"quantity": "desorption energy of the by-product, which includes the surface's relaxation afterwards, with no barrier searched for"}], "states": [{"state": "the path's start", "is": "a minimum", "energy_eV": 0.08, "lengths_Å": {"H91–O143": 1.59, "O90–Si79": 3.12, "O90–H91": 1.0, "O140–Si79": 1.62}, "other_bonds_since_the_reactants": "O94–H166, H118–O127 and H134–O159 formed, and O110–H118, O126–H134 and O158–H166 parted"}, {"state": "the saddle", "is": "a saddle", "energy_eV": 2.26, "lengths_Å": {"H91–O143": 0.97, "O90–Si79": 1.68, "O90–H91": 2.01, "O140–Si79": 4.1}, "angles_deg": {"O90–H91–O143": 139, "H91–O90–Si79": 106, "O140–Si79–O90": 84}, "imaginary_wavenumber_per_cm": 30, "bonded_neighbours_Å": {"Si79": "O80 1.63, O68 1.63, O70 1.67, O90 1.68, Si72 2.38", "O90": "Si72 1.67, Si79 1.68", "H91": "O143 0.97", "O140": "P141 1.48", "O143": "H91 0.97, P141 1.59"}, "bader_charges_e": {"Si79": 3.31, "O90": -1.65, "H91": 0.63, "O140": -1.53, "O143": -1.42}, "gap_eV": {"r²SCAN+rVV10": 4.23, "HSE06-D3(BJ)": 4.98}, "dipole_e_Å": -0.3, "other_bonds_since_the_reactants": "Si72–Si79, O94–H166, H118–O127 and H134–O159 formed, and O110–H118, O126–H134 and O158–H166 parted"}, {"state": "the path's end", "is": "a minimum", "energy_eV": 1.91, "lengths_Å": {"H91–O143": 0.99, "O90–Si79": 1.67, "O90–H91": 2.98, "O140–Si79": 3.89}, "bonded_neighbours_Å": {"Si79": "O80 1.64, O68 1.64, O90 1.67, O70 1.68, Si72 2.37", "O90": "Si72 1.65, Si79 1.67", "H91": "O143 0.99", "O140": "P141 1.47", "O143": "H91 0.99, P141 1.58"}, "bader_charges_e": {"Si79": 3.31, "O90": -1.64, "H91": 0.66, "O140": -1.53, "O143": -1.46}, "gap_eV": {"r²SCAN+rVV10": 4.29, "HSE06-D3(BJ)": 5.06}, "dipole_e_Å": -0.15, "other_bonds_since_the_reactants": "Si72–Si79, O94–H166, H118–O127 and H134–O159 formed, and O110–H118, O126–H134 and O158–H166 parted"}, {"state": "the surface after the step", "is": "a minimum", "lengths_Å": {"O90–Si79": 1.67}, "bonded_neighbours_Å": {"Si79": "O68 1.63, O80 1.64, O90 1.67, O70 1.68, Si72 2.36", "O90": "Si72 1.66, Si79 1.67"}, "bader_charges_e": {"Si79": 3.31, "O90": -1.65}, "gap_eV": {"r²SCAN+rVV10": 4.33, "HSE06-D3(BJ)": 5.08}, "band_edges_from_the_vacuum_eV": {"r²SCAN+rVV10": {"highest_filled": -6.17, "lowest_empty": -1.83}, "HSE06-D3(BJ)": {"highest_filled": -6.58, "lowest_empty": -1.5}}, "dipole_e_Å": -0.26, "other_bonds_since_the_reactants": "Si72–Si79, O94–H166, H118–O127 and H134–O159 formed, and O110–H118, O126–H134 and O158–H166 parted"}, {"state": "the leaving gas", "is": "a molecule of PC₆H₇O₃", "lengths_Å": {"H91–O143": 0.96}, "bonded_neighbours_Å": {"H91": "O143 0.96", "O140": "P141 1.47", "O143": "H91 0.96, P141 1.61"}, "bader_charges_e": {"H91": 0.61, "O140": -1.53, "O143": -1.39}, "homo_lumo_gap_eV": {"r²SCAN+rVV10": 5.07, "HSE06-D3(BJ)": 5.81}}], "positions_Å": {"the saddle": "O68 11.54 6.33 13.09; O70 9.45 7.72 14.36; Si72 8.55 6.30 14.50; Si79 10.86 6.84 14.48; O80 11.98 7.68 15.31; O90 9.94 5.53 15.00; H91 10.39 5.28 16.94; O140 12.83 6.27 18.04; P141 11.60 5.80 18.71; O142 11.73 4.39 19.40; O143 10.31 5.76 17.77; C144 11.01 6.87 20.02; C145 9.96 7.75 19.81; C146 9.59 8.65 20.81; C147 10.27 8.66 22.02; C148 11.32 7.77 22.24; C149 11.69 6.88 21.24; H150 11.91 3.67 18.73; H151 9.42 7.74 18.87; H152 8.77 9.33 20.64; H153 9.99 9.36 22.80; H154 11.85 7.77 23.19; H155 12.51 6.18 21.41", "the surface after the step": "O68 11.55 6.32 13.09; O70 9.46 7.72 14.37; Si72 8.56 6.29 14.50; Si79 10.86 6.81 14.49; O80 12.00 7.64 15.33; O90 9.94 5.52 15.00"}, "notes_on_the_results": {"doubts": ["By the path's start, O110–H118, O126–H134 and O158–H166 parted too. The energies include that.", "By the surface after the step, O94–H166 and H118–O127 formed too. The energies include that.", "At the saddle none of the step's own bonds is clearly forming or breaking: each is either well beyond a bond's length or little changed by the unstable mode, in which O143 moves most. So it's either a very loose saddle or that of another motion on the way, such as a group's turning. Values that rest on it are this path's, and a better path may lie lower."]}}, {"sort": "desorption of a molecule that has taken a proton back", "equation": "PhPO₃H₂* → PhPO₃H₂", "reacting_bonds": {"where_the_product's_search_began": "from its site, for the first molecule that was tried", "bonds_to_break": ["O108–Si74"]}, "outcome": "No path for this step was found, so the barrier is unknown. The search ended thus: “The path has a hump, at which no saddle was found.” The product is the lowest that a separate search with the potential found, relaxed by DFT.", "doubts": ["Some of these results are doubtful; see the notes after them."], "values": [{"quantity": "reaction energy with the by-product in the gas, from the surface before it"}], "states": [{"state": "the surface after the step", "is": "a minimum", "bonded_neighbours_Å": {"Si74": "O63 1.62, O78 1.63, O77 1.65, O90 1.66"}, "bader_charges_e": {"Si74": 3.34}, "gap_eV": {"r²SCAN+rVV10": 4.61, "HSE06-D3(BJ)": 5.34}, "band_edges_from_the_vacuum_eV": {"r²SCAN+rVV10": {"highest_filled": -6.51, "lowest_empty": -1.91}, "HSE06-D3(BJ)": {"highest_filled": -6.93, "lowest_empty": -1.59}}, "dipole_e_Å": -0.33, "other_bonds_since_the_reactants": "Si74–O90, H91–O143 and O95–H150 formed, and O90–H91 and O142–H150 parted"}], "notes_on_the_results": {"doubts": ["By the surface after the step, O95–H150 formed, and O90–H91 and O142–H150 parted too. The energies include that."]}}], "other_sorts_that_were_searched": [{"sort": "loss of its tail with a proton of the face's", "equation": "C₆H₇O₃P* + H* → C₆H₆ + H₂O₃P*", "outcome": "The potential ranked it behind those above, so DFT didn't follow it."}], "notes_on_the_results": {"doubts": ["The layer is crowded, in that its weakest molecule gains 0.4 eV less than a lone one in r²SCAN+rVV10. Any one molecule's loss can relieve that, so a fast loss may only thin the layer."]}, "run_times": ["r²SCAN+rVV10 relaxation in our DFT code, with the learned potential PET-MAD choosing the steps, 3 runs (154 to 171 atoms): 57 to 87 s each on 16 vCPUs (AMD EPYC, Intel Xeon).", "r²SCAN+rVV10 single point in our DFT code, with a search for lower electronic states, 9 runs (154 to 171 atoms): 102 to 336 s each on 16 vCPUs (AMD EPYC, Intel Xeon).", "search for the step's paths with the learned potential PET-MAD and D3(BJ), 3 runs (171 atoms): 5,607 to 8,426 s each on 32 vCPUs (AMD EPYC, Intel Xeon).", "r²SCAN+rVV10 search for saddles and their ends in our DFT code, with the learned potential PET-MAD choosing the steps, 2 runs (171 atoms): 3,035 to 11,517 s each on 16 vCPUs (AMD EPYC, Intel Xeon).", "search for the lowest product with the learned potential PET-MAD and D3(BJ) (171 atoms): 702 s on 32 vCPUs (Intel Xeon).", "r²SCAN+rVV10 relaxation of a molecule in our DFT code, with the learned potential PET-MAD choosing the steps, 2 runs (17 atoms): 46 s each on 8 vCPUs (Intel Xeon).", "r²SCAN+rVV10 single point of a molecule in our DFT code, with a search for lower electronic states, 2 runs (17 atoms): 63 to 85 s each on 8 vCPUs (AMD EPYC, Intel Xeon).", "r²SCAN+rVV10 search near a path's top in our DFT code, with the learned potential PET-MAD choosing the steps, 2 runs (171 atoms): 158 to 266 s each on 16 vCPUs (AMD EPYC).", "rev-vdW-DF2 single point in our DFT code, with a search for lower electronic states, 3 runs (154 to 171 atoms): 76 to 103 s each on 16 vCPUs (AMD EPYC, Intel Xeon).", "optB88-vdW single point in our DFT code, with a search for lower electronic states, 3 runs (154 to 171 atoms): 49 to 144 s each on 16 vCPUs (AMD EPYC, Intel Xeon).", "HSE06-D3(BJ) single point in our DFT code, with a search for lower electronic states, 3 runs (154 to 171 atoms): 231 to 393 s each on 16 vCPUs (AMD EPYC, Intel Xeon).", "ωB97M-V single point in our DFT code, with a search for lower electronic states, 3 runs (154 to 171 atoms): 724 to 1,027 s each on 16 vCPUs (AMD EPYC).", "rev-vdW-DF2 single point of a molecule in our DFT code, with a search for lower electronic states, 2 runs (17 atoms): 29 to 51 s each on 8 vCPUs (AMD EPYC, Intel Xeon).", "optB88-vdW single point of a molecule in our DFT code, with a search for lower electronic states, 2 runs (17 atoms): 31 to 55 s each on 8 vCPUs (AMD EPYC, Intel Xeon).", "HSE06-D3(BJ) single point of a molecule in our DFT code, with a search for lower electronic states, 2 runs (17 atoms): 39 to 58 s each on 16 vCPUs (Intel Xeon).", "ωB97M-V single point of a molecule in our DFT code, with a search for lower electronic states, 2 runs (17 atoms): 56 to 111 s each on 16 vCPUs (AMD EPYC, Intel Xeon).", "rev-vdW-DF2 single points on 3 structures in our DFT code, with a search for lower electronic states (171 atoms): 186 s on 16 vCPUs (AMD EPYC).", "optB88-vdW single points on 3 structures in our DFT code, with a search for lower electronic states (171 atoms): 256 s on 16 vCPUs (Intel Xeon).", "HSE06-D3(BJ) single points on 3 structures in our DFT code, with a search for lower electronic states (171 atoms): 1,276 s on 16 vCPUs (Intel Xeon).", "ωB97M-V single points on 3 structures in our DFT code, with a search for lower electronic states (171 atoms): 2,281 s on 16 vCPUs (AMD EPYC).", "r²SCAN+rVV10 force constants by finite differences in our DFT code, 3 runs (154 to 171 atoms): 863 to 1,477 s each on 16 vCPUs (AMD EPYC, Intel Xeon).", "r²SCAN+rVV10 force constants by finite differences in our DFT code (17 atoms): 560 s on 8 vCPUs (AMD EPYC)."]}